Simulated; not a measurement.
{"formula": "Ba2AgAuSb2", "space_group": "P-6m2", "property": "Mössbauer parameters", "of": {"nucleus": "197Au"}, "method": {"name": "r²SCAN+rVV10", "program": "dft", "known_error": "Those of linear gold(I) were 11 to 38% too small, and those of square-planar gold(III) up to 1.9 mm/s off, most of all where the measured one is near zero."}, "notes": ["Spin–orbit coupling is left out, which can move the gradients at and beside Au and Sb. In our tests it moved some heavy elements' by next to nothing, and Bi's in Bi₂Se₃ by over half.", "The line was fitted to shifts from −1.47 to +2.45 mm/s, so one outside that range may be further off."], "values": {"sites": {"Au": {"isomer_shift_mm_per_s": null, "quadrupole_splitting_mm_per_s": 4.39, "Vzz_1e21_V_per_m2": 41.4, "asymmetry": 0, "Vzz_axis": "along c"}}}, "structure": {"cell": {"a": 4.806, "c": 9.262}, "sites": [["Ba", "2g", 0, 0, 0.2513], ["Ag", "1c", "1/3", "2/3", 0], ["Au", "1f", "2/3", "1/3", 0.5], ["Sb", "1d", "1/3", "2/3", 0.5], ["Sb", "1e", "2/3", "1/3", 0]], "relaxed_in": "r²SCAN+rVV10", "starting_structure": "a calculated one from the Open Quantum Materials Database"}, "ground_state": {"method": "r²SCAN+rVV10", "program": "dft", "energy_above_hull_meV_per_atom": 1, "magnetic_order": "none"}, "notes_on_the_results": {"notes": ["The parameters are for atoms at rest. Velocities are for the γ ray of 77.3 keV. The splitting has the sign of eQVzz, for the ground level's tabulated quadrupole moment Q of +547 mb (Stone, IAEA, INDC(NDS)-0833, 2021).", "At Au the isomer shift comes out as +3.03 mm/s.", "By Löwdin's projections in the DFT code, Au's d orbitals hold 9.70 electrons, and dxy + dx²−y² − (dxz + dyz)/2 − dz² is −0.05, with z along the axis of Vzz. These counts move charge from anions to cations, so they compare only between sites with like neighbours, and to about 0.03 electron. A positive imbalance makes Vzz more positive, but uneven p orbitals, which aren't counted, often outweigh it.", "The isomer shift is against a source in Pt, from the density at the nucleus by a straight line that is fitted to the measured shifts of 12 sites. It misses those by nearly a fifth of their range, so the shift isn't given as a value."]}, "run_times": {"this_property": ["r²SCAN+rVV10 single point with electric field gradients (6 atoms, 2,601 k-points): 2.0 min on 4 vCPUs (Intel Xeon).", "r²SCAN+rVV10 single point with electric field gradients on a coarser k-mesh as a check (6 atoms, 1,183 k-points): 23 s on 4 vCPUs (Intel Xeon).", "r²SCAN+rVV10 single point (6 atoms, 600 k-points): 29 s on 4 vCPUs (AMD EPYC).", "Together these used 11 vCPU-minutes."]}}